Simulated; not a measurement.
{"formula": "Y3Mg3PdCuAu", "space_group": "P-6", "property": "optical response and colour of a metal", "method": {"name": "r²SCAN", "program": "dft", "known_error": "In our tests on 21 metals, its reflectance near 633 nm missed the measured one by 4 percentage points in the median, but by 19 to 28 in copper, TiN and AuAl₂, and in an earlier test by 38 in VN."}, "notes": ["The spectrum is that of independent particles, without local fields or spin–orbit coupling. The free electrons' damping isn't calculated, but taken as 0.1 eV. The transitions between bands are smeared by 0.1 eV, and their lifetimes, which would smooth peaks and dips, are left out.", "A reflectance is a flat surface's at normal incidence, and the colour is that of its mirror reflection in daylight. They and ε are means over polarisations. The film is free-standing and has that mean ε, and the sunlight is AM1.5G. The sphere is far smaller than the wavelength, and a value for a range is a mean over photon energy.", "The lowest plasmon is taken as the first energy at which ε₁ rises through zero with an ε₂ under 2, or under 5 if that zero is sharp. The strongest peak of energy loss can lie far higher. Over 8 eV ε₁ often grazes zero, so the plasmon can be many eV wide, and another zero could have counted. Its energy hasn't been tested against measurement."], "structure": {"cell": {"a": 7.593, "c": 3.941}, "sites": [["Y", "3j", 0.3266, 0.0771, 0], ["Mg", "3k", 0.0921, 0.665, 0.5], ["Pd", "1b", 0, 0, 0.5], ["Cu", "1c", "1/3", "2/3", 0], ["Au", "1f", "2/3", "1/3", 0.5]], "relaxed_in": "r²SCAN", "starting_structure": "a calculated one from the Open Quantum Materials Database"}, "values": {"unscreened_plasma_energy_of_free_electrons_eV": 3.91, "least_unscreened_plasma_energy_over_polarisations_eV": 3.31, "polarisation_of_plasmon_and_onset": "along c", "lowest_plasmon_eV": 11.72, "interband_onset_eV": null, "reflectance_percent": {"450 nm": 51, "550 nm": 64, "633 nm": 65, "650 nm": 65}, "permittivity_at_633_nm": {"ε1": -9.7, "ε2": 17}, "interband_ε2": {"0.5 eV": 88, "0.75 eV": 58, "1 eV": 31, "1.25 eV": 22, "1.5 eV": 18, "2 eV": 16, "3 eV": 8.0, "5 eV": 5.5}, "plasmonic_quality_−ε1/ε2_at_633_nm": 0.56, "colour_CIELAB": {"L*": 84, "a*": -4, "b*": 9, "C*": 10}, "sunlight_absorbed_by_an_opaque_piece_percent": 34, "daylight_through_a_10_nm_film_percent": 29, "width_of_hyperbolic_range_eV": 0.0, "absorption_of_a_small_sphere_in_water_um2_per_um3": {"400 to 700 nm": 24, "700 to 1350 nm": 5.6}, "mean_interband_ε2_from_800_to_2500_nm": 39}, "ground_state": {"method": "r²SCAN", "program": "dft", "energy_above_hull_meV_per_atom": 1, "magnetic_order": "none"}, "notes_on_the_results": {"notes": ["The free electrons' plasma energy is 3.91 eV (3.3 across c and 4.9 along c). The plasmon is given for light polarised along c, where the crystal conducts best. That polarisation's ε₁ first rises through zero at 4.86 eV, but with an ε₂ of 5.5 that is too damped to count as a plasmon. The lowest zero that is sharp, or has little loss, is the plasmon at 11.72 eV.", "For light polarised along c, the ε₂ of the transitions between bands is already over 1 at 0.3 eV, the lowest energy that is looked at, so no onset is given. A clear window, in which it stays under 1 just above the plasmon, is looked for only where the plasmon lies under 5 eV.", "The absorption of a small sphere of it in water has no strong, clear peak between 0.5 and 5 eV, but rises to 76 μm² per μm³ by 5 eV. The sphere's plasmon needs ε₁ near −3.5 and a small ε₂."]}, "run_times": {"this_property": ["r²SCAN single point with independent-particle optics (9 atoms, 396 k-points, 138 bands, k·p interpolation between the k-points): 1.8 min on 4 vCPUs (AMD EPYC)."]}}